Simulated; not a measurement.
{"formula": "Y4PdPSe2", "space_group": "P2/m", "property": "relaxed structure and formation energy", "method": {"name": "r²SCAN", "program": "dft", "known_error": "On compounds other than oxides and halides in our tests, it missed measured formation enthalpies by 0.06 eV per atom and volumes by 1.6% on average. Its competing phases and elements may have used any of our builds. Put on one zero, their energies agreed within 0.13 meV per atom in nine of ten, but about one magnetic run in fifty ended in another state."}, "notes": ["A learned potential took the relaxation's first steps, and DFT finished it. No distortion of lower symmetry was looked for, except any that an order of spins or orbitals brings, so the crystal may be unstable against one.", "The hull is built from a list of measured and predicted phases of these elements, in the same method. Most of those were relaxed by a learned potential and then loosely by DFT, which in a few left the potential's cell as it was.", "In our tests the cohesive energies of 22 transition metals missed by 0.4 eV per atom on average, and a compound carries its elements' errors in proportion.", "The states at the Fermi level are averaged over about 0.1 eV.", "A label such as Y1 counts that element's sites, in the structure's order.", "Our list of phases has no other structure of this formula, so none was compared."], "structure": {"cell": {"a": 7.052, "b": 4.028, "c": 7.108, "beta": 108.93}, "sites": [["Y", "2m", 0.2603, 0, 0.7661], ["Y", "2n", 0.2482, 0.5, 0.2361], ["Pd", "1a", 0, 0, 0], ["P", "1e", 0.5, 0.5, 0], ["Se", "1f", 0, 0.5, 0.5], ["Se", "1g", 0.5, 0, 0.5]], "relaxed_in": "r²SCAN", "before_relaxation": {"source": "a calculated one from the Alexandria database", "space_group": "P2/m", "cell": {"a": 7.091, "b": 4.033, "c": 7.11, "beta": 108.74}, "sites": [["Y", "2m", 0.262, 0, 0.7658], ["Y", "2n", 0.2512, 0.5, 0.2381], ["Pd", "1a", 0, 0, 0], ["P", "1e", 0.5, 0.5, 0], ["Se", "1f", 0, 0.5, 0.5], ["Se", "1g", 0.5, 0, 0.5]]}}, "values": {"formation_energy_eV_per_atom": -1.688, "energy_above_hull_meV_per_atom": 78, "cohesive_energy_eV_per_atom": 5.32, "band_gap_eV": 0.0, "states_at_fermi_level_per_eV_per_atom": 0.52, "unenhanced_sommerfeld_coefficient_mJ_per_K2_per_mol_of_atoms": 1.23, "density_g_per_cm3": 5.66, "volume_Å3_per_atom": 23.87, "magnetic_order": "none", "dimensions_of_bonding": 3, "is_polar": false, "nearest_neighbours_Å": {"Y–P": 2.8, "Y–Pd": 2.83, "Y–Se": 2.92}, "neighbours": {"Y1": "2 P at 2.80 Å, 1 Pd at 2.85 Å and 3 Se (1 at 2.92 and 2 at 2.96 Å)", "Y2": "1 P at 2.81 Å, 2 Pd at 2.83 Å and 3 Se (2 at 2.93 and 1 at 2.95 Å) [YPSe₃, with angles of 87, 91 and 177°]", "Pd": "6 Y (4 at 2.83 and 2 at 2.85 Å) [octahedron]", "P": "6 Y (4 at 2.80 and 2 at 2.81 Å)", "Se1": "6 Y (2 at 2.95 and 4 at 2.96 Å)", "Se2": "6 Y (2 at 2.92 and 4 at 2.93 Å)"}, "shortest_distances_of_other_pairs_Å": {"Y–Y": 3.9}, "lowest_mixture_of_other_formulas": [{"formula": "Y4PSe3", "space_group": "Cmmm", "share_of_atoms": 0.5, "formation_energy_eV_per_atom": -2.047, "structure_is_from": "Alexandria"}, {"formula": "YPd", "space_group": "Cmcm", "share_of_atoms": 0.25, "formation_energy_eV_per_atom": -0.921, "structure_is_from": "the Materials Project"}, {"formula": "Y2PSe", "space_group": "R-3m", "share_of_atoms": 0.25, "formation_energy_eV_per_atom": -2.048, "structure_is_by_analogy": true}], "energy_above_that_mixture_meV_per_atom": 78}, "notes_on_the_results": {"notes": ["Through its 2 P and 3 Se, Y1 shares edges with 8 Y, and corners with 9 Y (Y–P/Se–Y 88 to 180°). Through its 1 P and 3 Se, Y2 shares edges with 5 Y, and corners with 10 Y (Y–P/Se–Y 87 to 180°). That count leaves out Pd.", "The formation energy is relative to hcp Y (ferromagnetic in r²SCAN, unlike the real metal; the moments lower that metal by about 40 meV per Y atom), fcc Pd (ferromagnetic in r²SCAN, unlike the real metal; the moments lower that metal by about 10 meV per Pd atom), black P (measured enthalpies usually start from red P or else from white P, which lies higher) and trigonal Se.", "No lower state came from starting with parallel or opposed spins."]}, "run_times": {"relaxation_and_ground_state": ["The learned potential PET-MAD, first guess at the structure, which DFT may not use (8 atoms): 10 s on 4 vCPUs (Intel Xeon).", "r²SCAN single point, 9 runs (8 atoms): from 15 s (168 k-points, light settings) to 44 s (168 k-points, spin-polarised, light settings) on 4 vCPUs (Intel Xeon), summing to 4.7 min.", "r²SCAN single point, 3 runs: from 14 s (8 atoms, 432 k-points) to 39 s (16 atoms, 84 k-points, spin-polarised, light settings) on 16 vCPUs, summing to 74 s.", "r²SCAN relaxation, 2 runs (8 atoms): 10 s (224 k-points, 6 steps) and 29 s (432 k-points, 5 steps) on 16 vCPUs.", "r²SCAN single point with band energies (8 atoms, 240 k-points, bands at 298 k-points): 18 s on 16 vCPUs (Intel Xeon).", "Together these used 54 vCPU-minutes."]}}